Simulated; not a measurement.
{"material": "amorphous Y₀.₉Al₀.₁O₁.₅ on Ge", "family": "amorphous insulators on silicon, germanium and other cubic channels", "design": {"channel": "Ge", "host": "Y", "guest": "Al", "share": 0.1, "nitrogen": 0}, "what": "one periodic stack of amorphous Y₀.₉Al₀.₁O₁.₅ and Ge(001), with two interfaces", "formula": "Al5Y45Ge88O91", "method": "A stack is periodic, with two abrupt interfaces on Ge(001), and has no native oxide, interlayer, hydrogen or fixed charge. The insulator has just enough extra anions to take the electrons of the faces' cut bonds. The insulator was melted and quenched between the faces by the learned potential PET-MAD, with every mass set to 25 u, under restraints that keep the channel whole, its back bonds free of anions, the anions apart and the film unpolarised. Then r²SCAN relaxed it for up to about eight steps at one k-point, with the channel's inner planes held, and lined up the two sides by the potentials at their atoms. The insulator's edges are medians over 6 cells of the glass alone, which PET-MAD quenched and r²SCAN relaxed. They are from PBE0 with 1/ε∞ of exact exchange, in one snapshot of PET-MAD's zero-point and 300 K vibrations. The channel's edges are HSE06's at r²SCAN's lattice, with the valence edge raised as spin–orbit coupling raises r²SCAN's. The code is our DFT code, but for the channel's lattice and spin–orbit shift and the glass's ε∞, which are VASP's.", "check_against_measurements": {"summary": "This method failed its check, against internal photoemission from one group on 12 channels and photoemission from seven groups on silicon. Between channels, a change in the insulator's conduction edge over the channel's valence edge was 0.68 eV off (root mean square), where 0.5 was allowed and predicting no change gives 0.70. A change of insulator was 0.69 eV off for electrons, against 0.64, and 0.87 for holes, against 0.92. Without silica, both were about twice as far off as predicting no change. Against internal photoemission, the conduction edges of insulators other than silica lay 0.5 eV too low on silicon, on average, and 0.5 eV too high on germanium. Barriers for holes were 0.7 eV too high on average, and Al₂O₃'s and HfO₂'s on silicon 0.9 to 2.3 eV too high. Nine of the alloy channels weren't compared, SiGe among them. The channel's gap, which the barrier for electrons subtracts, is unchecked, as are the density, the permittivity and the bonds.", "properties": {}}, "caveats": ["The potential feels no long-range field, and it sets where the ions near the interface end up, and so the interface's dipole. Melting eight pairs again in r²SCAN moved their mean barriers by up to 0.7 eV, and the standard errors leave that out.", "A stack has a gap if r²SCAN gives it over 0.3 eV at its one k-point. The others are averaged in, and the mean is unsound if they are the majority.", "By our own rule, a cell is partly crystallised if its cations' strongest Bragg peak is over half a perfect crystal's. Glassy ones have 0.15 to 0.4 of it, and some lie between.", "The hybrid's gaps of these glasses can miss those of real films by about 2 eV either way. Silica's is 9.9 eV against a measured 8.9 (Afanas'ev and Stesmans, 2000)."], "this_stack": {"electron_barrier_ev": 2.204, "hole_barrier_ev": 3.022, "r2scan_gap_at_one_k_point_ev": 0.677}, "mean_of_all_stacks": {"electron_barrier_ev": 2.796, "hole_barrier_ev": 2.43, "percent_with_a_gap": 90.0}, "partly_crystallised": false, "strongest_bragg_peak_of_the_cations": 0.369, "mean_atom_of_the_channel_faces": {"bonds_to_insulator_anions": 2.125, "bonds_to_insulator_cations": 0.0, "bonds_along_the_face": 0.0, "share_with_under_four_bonds": 0.0}, "largest_force_left_ev_angstrom": 0.028, "quench_ps": 13.8, "structure_from_learned_potential": {"lattice_angstrom": [[11.361, 0.0, 0.0], [0.0, 11.361, 0.0], [0.0, 0.0, 32.509]], "sites_fractional": [["Ge", 0.0063, 0.022, 0.4302], ["Ge", 0.2205, 0.2244, 0.4363], ["Ge", 0.9892, 0.4726, 0.4447], ["Ge", 0.244, 0.7595, 0.4341], ["Ge", 0.4659, 0.9809, 0.4382], ["Ge", 0.7635, 0.2723, 0.438], ["Ge", 0.5248, 0.5212, 0.4396], ["Ge", 0.7445, 0.7391, 0.4597], ["Ge", 0.1193, 0.3735, 0.3939], ["Ge", 0.3691, 0.1235, 0.3926], ["Ge", 0.1221, 0.8806, 0.3896], ["Ge", 0.3748, 0.6226, 0.396], ["Ge", 0.6328, 0.3881, 0.3933], ["Ge", 0.8657, 0.1339, 0.3907], ["Ge", 0.6302, 0.8671, 0.4006], ["Ge", 0.8725, 0.6288, 0.4025], ["Ge", 0.9986, 0.2512, 0.3486], ["Ge", 0.2502, 0.001, 0.3474], ["Ge", 0.9945, 0.7463, 0.3518], ["Ge", 0.2496, 0.4981, 0.3515], ["Ge", 0.502, 0.2538, 0.3519], ["Ge", 0.7429, 0.9964, 0.3516], ["Ge", 0.5008, 0.7518, 0.3522], ["Ge", 0.7587, 0.5085, 0.3506], ["Ge", 0.125, 0.125, 0.3058], ["Ge", 0.375, 0.375, 0.3058], ["Ge", 0.125, 0.625, 0.3058], ["Ge", 0.375, 0.875, 0.3058], ["Ge", 0.625, 0.125, 0.3058], ["Ge", 0.875, 0.375, 0.3058], ["Ge", 0.625, 0.625, 0.3058], ["Ge", 0.875, 0.875, 0.3058], ["Ge", 0.0, 0.0, 0.2621], ["Ge", 0.25, 0.25, 0.2621], ["Ge", 0.0, 0.5, 0.2621], ["Ge", 0.25, 0.75, 0.2621], ["Ge", 0.5, 0.0, 0.2621], ["Ge", 0.75, 0.25, 0.2621], ["Ge", 0.5, 0.5, 0.2621], ["Ge", 0.75, 0.75, 0.2621], ["Ge", 0.125, 0.375, 0.2184], ["Ge", 0.375, 0.125, 0.2184], ["Ge", 0.125, 0.875, 0.2184], ["Ge", 0.375, 0.625, 0.2184], ["Ge", 0.625, 0.375, 0.2184], ["Ge", 0.875, 0.125, 0.2184], ["Ge", 0.625, 0.875, 0.2184], ["Ge", 0.875, 0.625, 0.2184], ["Ge", 0.0, 0.25, 0.1747], ["Ge", 0.25, 0.0, 0.1747], ["Ge", 0.0, 0.75, 0.1747], ["Ge", 0.25, 0.5, 0.1747], ["Ge", 0.5, 0.25, 0.1747], ["Ge", 0.75, 0.0, 0.1747], ["Ge", 0.5, 0.75, 0.1747], ["Ge", 0.75, 0.5, 0.1747], ["Ge", 0.125, 0.125, 0.1311], ["Ge", 0.375, 0.375, 0.1311], ["Ge", 0.125, 0.625, 0.1311], ["Ge", 0.375, 0.875, 0.1311], ["Ge", 0.625, 0.125, 0.1311], ["Ge", 0.875, 0.375, 0.1311], ["Ge", 0.625, 0.625, 0.1311], ["Ge", 0.875, 0.875, 0.1311], ["Ge", 0.9976, 0.0043, 0.0883], ["Ge", 0.2506, 0.249, 0.0851], ["Ge", 0.0004, 0.5018, 0.0844], ["Ge", 0.2558, 0.7439, 0.0878], ["Ge", 0.5024, 0.0012, 0.0831], ["Ge", 0.7539, 0.2466, 0.0851], ["Ge", 0.5085, 0.4921, 0.0869], ["Ge", 0.7485, 0.753, 0.0863], ["Ge", 0.1255, 0.3734, 0.04], ["Ge", 0.3741, 0.124, 0.0378], ["Ge", 0.1309, 0.8764, 0.0492], ["Ge", 0.382, 0.6154, 0.0455], ["Ge", 0.6321, 0.3734, 0.0385], ["Ge", 0.8589, 0.1042, 0.0414], ["Ge", 0.6299, 0.8743, 0.0381], ["Ge", 0.8729, 0.6323, 0.0416], ["Ge", 0.0048, 0.226, 0.0028], ["Ge", 0.2264, 0.0023, 0.9983], ["Ge", 0.9975, 0.7753, 0.0038], ["Ge", 0.2785, 0.4804, 0.999], ["Ge", 0.4834, 0.2665, 0.9932], ["Ge", 0.7663, 0.9427, 0.981], ["Ge", 0.5099, 0.7266, 0.9992], ["Ge", 0.7395, 0.5233, 0.9947], ["O", 0.7292, 0.4419, 0.5789], ["Al", 0.9863, 0.6617, 0.7504], ["O", 0.7362, 0.8421, 0.9405], ["O", 0.7609, 0.0835, 0.9584], ["Y", 0.5455, 0.7295, 0.524], ["O", 0.1837, 0.0563, 0.8136], ["Y", 0.4232, 0.1419, 0.8829], ["O", 0.2526, 0.7395, 0.6795], ["O", 0.8756, 0.5462, 0.7529], ["Y", 0.217, 0.594, 0.5398], ["O", 0.8067, 0.4871, 0.9485], ["Y", 0.5812, 0.6278, 0.7302], ["O", 0.8797, 0.9136, 0.5542], ["O", 0.3522, 0.8698, 0.452], ["O", 0.4788, 0.4303, 0.4792], ["O", 0.4498, 0.0458, 0.4881], ["Y", 0.781, 0.0417, 0.5081], ["O", 0.4533, 0.7452, 0.7589], ["O", 0.8206, 0.455, 0.8406], ["Y", 0.6449, 0.5762, 0.6212], ["O", 0.7023, 0.7744, 0.7404], ["Y", 0.4496, 0.6801, 0.826], ["Y", 0.2398, 0.7456, 0.9291], ["O", 0.4649, 0.2664, 0.5608], ["O", 0.2194, 0.0678, 0.7236], ["Y", 0.3369, 0.389, 0.7606], ["Y", 0.868, 0.5586, 0.555], ["Y", 0.6016, 0.8943, 0.6961], ["O", 0.946, 0.0302, 0.7963], ["Y", 0.0801, 0.8874, 0.8203], ["O", 0.8717, 0.6111, 0.6219], ["O", 0.5631, 0.8146, 0.8564], ["Y", 0.5961, 0.1402, 0.7636], ["Y", 0.8911, 0.3742, 0.9027], ["O", 0.713, 0.0444, 0.7216], ["Y", 0.3083, 0.5627, 0.6493], ["O", 0.989, 0.6922, 0.6975], ["Y", 0.7183, 0.8813, 0.5877], ["O", 0.1229, 0.203, 0.5755], ["O", 0.691, 0.2922, 0.7266], ["O", 0.9234, 0.9018, 0.9789], ["Y", 0.3622, 0.4688, 0.9014], ["O", 0.0716, 0.4735, 0.4911], ["O", 0.7953, 0.6995, 0.8751], ["O", 0.3225, 0.6452, 0.8799], ["O", 0.238, 0.162, 0.8954], ["Y", 0.1401, 0.909, 0.691], ["O", 0.1136, 0.6041, 0.7726], ["O", 0.4519, 0.2538, 0.7317], ["Y", 0.0283, 0.0356, 0.5806], ["Y", 0.8281, 0.9192, 0.7577], ["Al", 0.8985, 0.9583, 0.6568], ["O", 0.9119, 0.3384, 0.6495], ["O", 0.9323, 0.2578, 0.74], ["O", 0.2189, 0.9426, 0.9476], ["O", 0.1873, 0.4365, 0.8702], ["O", 0.5276, 0.7271, 0.6608], ["Y", 0.822, 0.1897, 0.6892], ["Y", 0.0752, 0.1375, 0.7587], ["O", 0.2691, 0.2644, 0.4858], ["Y", 0.6274, 0.3935, 0.8505], ["O", 0.0553, 0.722, 0.957], ["Y", 0.8133, 0.2742, 0.591], ["O", 0.8499, 0.6809, 0.4968], ["O", 0.3617, 0.6982, 0.5183], ["O", 0.1405, 0.9279, 0.5402], ["O", 0.4458, 0.7623, 0.9514], ["Al", 0.5903, 0.9608, 0.8433], ["O", 0.6222, 0.543, 0.7931], ["O", 0.7334, 0.2698, 0.8975], ["O", 0.7055, 0.2422, 0.8108], ["O", 0.2663, 0.4327, 0.5877], ["O", 0.9306, 0.7661, 0.7877], ["O", 0.4062, 0.2521, 0.6408], ["Y", 0.8337, 0.104, 0.8451], ["O", 0.7622, 0.8893, 0.6518], ["O", 0.9579, 0.9746, 0.8823], ["O", 0.8928, 0.0952, 0.6298], ["O", 0.9854, 0.2259, 0.8656], ["O", 0.334, 0.5434, 0.7987], ["O", 0.9726, 0.3929, 0.5658], ["O", 0.5068, 0.9913, 0.6465], ["Y", 0.0893, 0.3542, 0.6162], ["O", 0.6797, 0.0634, 0.5647], ["Y", 0.5441, 0.1306, 0.6034], ["O", 0.7059, 0.9868, 0.8087], ["O", 0.3833, 0.3777, 0.9719], ["Y", 0.3814, 0.8353, 0.6274], ["O", 0.4642, 0.0403, 0.8246], ["O", 0.6732, 0.6988, 0.571], ["O", 0.6208, 0.6221, 0.9775], ["O", 0.1825, 0.2943, 0.7787], ["O", 0.6793, 0.8522, 0.4943], ["O", 0.2586, 0.6883, 0.5992], ["O", 0.6671, 0.2362, 0.6398], ["Al", 0.6669, 0.1537, 0.925], ["Y", 0.0579, 0.6946, 0.6281], ["Y", 0.4681, 0.247, 0.4965], ["O", 0.0972, 0.1333, 0.4565], ["O", 0.6199, 0.0594, 0.885], ["Y", 0.0016, 0.8091, 0.5133], ["O", 0.0891, 0.7535, 0.8733], ["O", 0.2668, 0.9775, 0.6461], ["O", 0.6851, 0.512, 0.6835], ["O", 0.6785, 0.1983, 0.4763], ["Y", 0.073, 0.0951, 0.9195], ["O", 0.3946, 0.5085, 0.7103], ["O", 0.953, 0.9986, 0.7063], ["Y", 0.8126, 0.367, 0.7729], ["O", 0.1181, 0.1164, 0.9877], ["O", 0.8844, 0.3549, 0.4625], ["O", 0.0408, 0.6637, 0.5589], ["O", 0.5421, 0.5475, 0.8803], ["Y", 0.2716, 0.691, 0.7468], ["O", 0.4645, 0.8749, 0.5648], ["O", 0.9081, 0.1623, 0.5368], ["Y", 0.1642, 0.2633, 0.8444], ["Y", 0.1742, 0.6052, 0.8372], ["Y", 0.7878, 0.6367, 0.8129], ["Y", 0.6253, 0.7092, 0.9101], ["Y", 0.3276, 0.9603, 0.7807], ["O", 0.9261, 0.9485, 0.4691], ["O", 0.6153, 0.6338, 0.4661], ["O", 0.4429, 0.3157, 0.8608], ["Y", 0.8887, 0.5183, 0.68], ["O", 0.9809, 0.2576, 0.9498], ["O", 0.4802, 0.4702, 0.6234], ["O", 0.1599, 0.8562, 0.7545], ["O", 0.0205, 0.8882, 0.6335], ["O", 0.1607, 0.737, 0.4795], ["Y", 0.316, 0.8943, 0.5205], ["O", 0.4685, 0.0033, 0.7336], ["O", 0.5266, 0.1982, 0.945], ["O", 0.1172, 0.5153, 0.6527], ["Al", 0.3986, 0.3556, 0.5983], ["Y", 0.056, 0.2762, 0.5176], ["Y", 0.5542, 0.3515, 0.6818], ["O", 0.2808, 0.7909, 0.8151], ["Y", 0.3692, 0.1014, 0.6855], ["Y", 0.9236, 0.8002, 0.9098], ["O", 0.2563, 0.5606, 0.9537]]}, "structure_after_r2scan": {"lattice_angstrom": [[11.361, 0.0, 0.0], [0.0, 11.361, 0.0], [0.0, 0.0, 32.509]], "sites_fractional": [["Ge", 0.0067, 0.0212, 0.4302], ["Ge", 0.2209, 0.2228, 0.436], ["Ge", 0.9898, 0.4699, 0.444], ["Ge", 0.2463, 0.7609, 0.4335], ["Ge", 0.4677, 0.9802, 0.4377], ["Ge", 0.7645, 0.2712, 0.4373], ["Ge", 0.5251, 0.5186, 0.4386], ["Ge", 0.743, 0.7364, 0.4587], ["Ge", 0.12, 0.3714, 0.3939], ["Ge", 0.3702, 0.1225, 0.3926], ["Ge", 0.1226, 0.8805, 0.3895], ["Ge", 0.3739, 0.6209, 0.3962], ["Ge", 0.635, 0.3884, 0.3926], ["Ge", 0.8664, 0.1318, 0.3905], ["Ge", 0.6312, 0.8666, 0.4011], ["Ge", 0.8736, 0.6283, 0.4034], ["Ge", 0.9987, 0.2505, 0.3483], ["Ge", 0.2504, 0.0011, 0.3471], ["Ge", 0.9946, 0.7457, 0.3513], ["Ge", 0.2492, 0.4973, 0.3509], ["Ge", 0.5024, 0.254, 0.3513], ["Ge", 0.7425, 0.9955, 0.3509], ["Ge", 0.5005, 0.7517, 0.3522], ["Ge", 0.7609, 0.5095, 0.3499], ["Ge", 0.125, 0.125, 0.3058], ["Ge", 0.375, 0.375, 0.3058], ["Ge", 0.125, 0.625, 0.3058], ["Ge", 0.375, 0.875, 0.3058], ["Ge", 0.625, 0.125, 0.3058], ["Ge", 0.875, 0.375, 0.3058], ["Ge", 0.625, 0.625, 0.3058], ["Ge", 0.875, 0.875, 0.3058], ["Ge", 0.0, 0.0, 0.2621], ["Ge", 0.25, 0.25, 0.2621], ["Ge", 0.0, 0.5, 0.2621], ["Ge", 0.25, 0.75, 0.2621], ["Ge", 0.5, 0.0, 0.2621], ["Ge", 0.75, 0.25, 0.2621], ["Ge", 0.5, 0.5, 0.2621], ["Ge", 0.75, 0.75, 0.2621], ["Ge", 0.125, 0.375, 0.2184], ["Ge", 0.375, 0.125, 0.2184], ["Ge", 0.125, 0.875, 0.2184], ["Ge", 0.375, 0.625, 0.2184], ["Ge", 0.625, 0.375, 0.2184], ["Ge", 0.875, 0.125, 0.2184], ["Ge", 0.625, 0.875, 0.2184], ["Ge", 0.875, 0.625, 0.2184], ["Ge", 0.0, 0.25, 0.1747], ["Ge", 0.25, 0.0, 0.1747], ["Ge", 0.0, 0.75, 0.1747], ["Ge", 0.25, 0.5, 0.1747], ["Ge", 0.5, 0.25, 0.1747], ["Ge", 0.75, 0.0, 0.1747], ["Ge", 0.5, 0.75, 0.1747], ["Ge", 0.75, 0.5, 0.1747], ["Ge", 0.125, 0.125, 0.1311], ["Ge", 0.375, 0.375, 0.1311], ["Ge", 0.125, 0.625, 0.1311], ["Ge", 0.375, 0.875, 0.1311], ["Ge", 0.625, 0.125, 0.1311], ["Ge", 0.875, 0.375, 0.1311], ["Ge", 0.625, 0.625, 0.1311], ["Ge", 0.875, 0.875, 0.1311], ["Ge", 0.9969, 0.0047, 0.0886], ["Ge", 0.2493, 0.2484, 0.0854], ["Ge", 0.0006, 0.5009, 0.0852], ["Ge", 0.2555, 0.7436, 0.0886], ["Ge", 0.5023, 0.0, 0.0838], ["Ge", 0.7537, 0.2451, 0.0853], ["Ge", 0.5079, 0.4913, 0.0872], ["Ge", 0.7477, 0.7518, 0.0868], ["Ge", 0.1218, 0.3707, 0.04], ["Ge", 0.3707, 0.12, 0.0384], ["Ge", 0.1281, 0.8733, 0.05], ["Ge", 0.3786, 0.6133, 0.0462], ["Ge", 0.6294, 0.3695, 0.0385], ["Ge", 0.8557, 0.1006, 0.0413], ["Ge", 0.6265, 0.8708, 0.0387], ["Ge", 0.8708, 0.6287, 0.0422], ["Ge", 0.0007, 0.2218, 0.0037], ["Ge", 0.2206, 0.9998, 0.9994], ["Ge", 0.9938, 0.773, 0.0052], ["Ge", 0.2756, 0.4777, 0.0004], ["Ge", 0.4786, 0.2621, 0.9942], ["Ge", 0.7619, 0.9397, 0.9825], ["Ge", 0.5068, 0.7224, 0.0002], ["Ge", 0.7355, 0.52, 0.9959], ["O", 0.7256, 0.4386, 0.5802], ["Al", 0.977, 0.6546, 0.7515], ["O", 0.7316, 0.835, 0.9428], ["O", 0.7535, 0.0777, 0.9579], ["Y", 0.5438, 0.7281, 0.5225], ["O", 0.1828, 0.0448, 0.8139], ["Y", 0.4161, 0.1338, 0.8825], ["O", 0.2456, 0.7353, 0.6791], ["O", 0.8662, 0.5395, 0.7537], ["Y", 0.2142, 0.5902, 0.54], ["O", 0.8022, 0.4833, 0.9495], ["Y", 0.5705, 0.6298, 0.7299], ["O", 0.8789, 0.9112, 0.5538], ["O", 0.3581, 0.8661, 0.4518], ["O", 0.4814, 0.427, 0.4782], ["O", 0.4526, 0.0447, 0.4876], ["Y", 0.7795, 0.0406, 0.507], ["O", 0.4402, 0.7463, 0.7599], ["O", 0.8121, 0.4497, 0.8411], ["Y", 0.6385, 0.5744, 0.621], ["O", 0.6935, 0.7735, 0.739], ["Y", 0.4447, 0.6723, 0.8264], ["Y", 0.2347, 0.7403, 0.93], ["O", 0.4614, 0.2644, 0.5607], ["O", 0.2189, 0.0611, 0.7237], ["Y", 0.3331, 0.3837, 0.7611], ["Y", 0.8619, 0.5574, 0.5552], ["Y", 0.601, 0.8951, 0.6942], ["O", 0.943, 0.0212, 0.7973], ["Y", 0.0792, 0.8776, 0.8204], ["O", 0.8661, 0.6099, 0.6221], ["O", 0.5578, 0.8083, 0.8571], ["Y", 0.5937, 0.1355, 0.7637], ["Y", 0.8835, 0.3677, 0.9037], ["O", 0.7119, 0.0417, 0.7219], ["Y", 0.3029, 0.5598, 0.6492], ["O", 0.9817, 0.6852, 0.6986], ["Y", 0.7171, 0.8785, 0.5859], ["O", 0.1192, 0.2023, 0.5754], ["O", 0.6941, 0.2902, 0.7266], ["O", 0.9191, 0.8982, 0.9805], ["Y", 0.3567, 0.4626, 0.9025], ["O", 0.0719, 0.4719, 0.4905], ["O", 0.79, 0.6938, 0.8764], ["O", 0.3187, 0.6389, 0.881], ["O", 0.2319, 0.1575, 0.8957], ["Y", 0.1374, 0.9038, 0.6908], ["O", 0.1037, 0.5985, 0.7743], ["O", 0.453, 0.2531, 0.7317], ["Y", 0.0265, 0.0336, 0.5799], ["Y", 0.8244, 0.9135, 0.7577], ["Al", 0.897, 0.9548, 0.6561], ["O", 0.9078, 0.3364, 0.65], ["O", 0.9331, 0.2474, 0.7418], ["O", 0.2156, 0.9386, 0.949], ["O", 0.1814, 0.4311, 0.8715], ["O", 0.5219, 0.7251, 0.6609], ["Y", 0.8238, 0.185, 0.6898], ["Y", 0.0758, 0.1258, 0.7602], ["O", 0.2692, 0.2634, 0.4854], ["Y", 0.6206, 0.3867, 0.8512], ["O", 0.0512, 0.7194, 0.9585], ["Y", 0.8112, 0.2701, 0.5911], ["O", 0.8476, 0.6786, 0.4963], ["O", 0.3609, 0.691, 0.5182], ["O", 0.1396, 0.9225, 0.5413], ["O", 0.4422, 0.7576, 0.9525], ["Al", 0.5854, 0.9544, 0.8435], ["O", 0.6081, 0.5511, 0.7946], ["O", 0.7245, 0.2655, 0.8983], ["O", 0.7009, 0.2367, 0.8111], ["O", 0.2626, 0.4295, 0.5884], ["O", 0.9214, 0.759, 0.7884], ["O", 0.4046, 0.2479, 0.6408], ["Y", 0.8315, 0.0945, 0.8456], ["O", 0.7598, 0.8884, 0.6501], ["O", 0.9508, 0.9702, 0.8841], ["O", 0.8937, 0.093, 0.63], ["O", 0.9797, 0.2206, 0.8659], ["O", 0.3272, 0.5359, 0.7999], ["O", 0.9676, 0.3911, 0.5654], ["O", 0.5024, 0.9893, 0.6455], ["Y", 0.0839, 0.3528, 0.6158], ["O", 0.6788, 0.0613, 0.5641], ["Y", 0.5407, 0.1268, 0.6021], ["O", 0.7022, 0.98, 0.8093], ["O", 0.3792, 0.3744, 0.9737], ["Y", 0.3771, 0.8323, 0.6266], ["O", 0.46, 0.0326, 0.8241], ["O", 0.6697, 0.6947, 0.5701], ["O", 0.6168, 0.6179, 0.9789], ["O", 0.1819, 0.285, 0.7797], ["O", 0.68, 0.8507, 0.4939], ["O", 0.255, 0.6853, 0.5989], ["O", 0.6651, 0.2298, 0.6397], ["Al", 0.6585, 0.148, 0.9251], ["Y", 0.0529, 0.6905, 0.6278], ["Y", 0.4667, 0.2453, 0.496], ["O", 0.0973, 0.1325, 0.4563], ["O", 0.6115, 0.0528, 0.8856], ["Y", 0.9998, 0.8059, 0.513], ["O", 0.0842, 0.7477, 0.8751], ["O", 0.2643, 0.9739, 0.6463], ["O", 0.6766, 0.5114, 0.6836], ["O", 0.6801, 0.1979, 0.4759], ["Y", 0.0673, 0.0908, 0.9202], ["O", 0.3795, 0.512, 0.7121], ["O", 0.9495, 0.9921, 0.7062], ["Y", 0.8147, 0.3573, 0.7742], ["O", 0.1132, 0.1129, 0.9883], ["O", 0.8854, 0.3528, 0.4622], ["O", 0.0365, 0.6597, 0.5588], ["O", 0.5373, 0.539, 0.8823], ["Y", 0.2622, 0.6808, 0.7466], ["O", 0.4607, 0.871, 0.5641], ["O", 0.9071, 0.1594, 0.5367], ["Y", 0.1595, 0.2599, 0.8452], ["Y", 0.1697, 0.6001, 0.8384], ["Y", 0.7788, 0.6311, 0.8142], ["Y", 0.6203, 0.7034, 0.9112], ["Y", 0.3277, 0.9474, 0.7797], ["O", 0.9284, 0.9488, 0.4699], ["O", 0.6138, 0.6321, 0.4651], ["O", 0.4358, 0.3085, 0.8608], ["Y", 0.8802, 0.5162, 0.6801], ["O", 0.9744, 0.2523, 0.9506], ["O", 0.4757, 0.4661, 0.6244], ["O", 0.1543, 0.8506, 0.7544], ["O", 0.0183, 0.8842, 0.6332], ["O", 0.1639, 0.7432, 0.4795], ["Y", 0.3124, 0.8877, 0.5197], ["O", 0.4681, 0.0001, 0.7329], ["O", 0.5188, 0.1939, 0.9456], ["O", 0.1123, 0.5131, 0.652], ["Al", 0.3949, 0.3519, 0.5987], ["Y", 0.0528, 0.2754, 0.517], ["Y", 0.5567, 0.3458, 0.681], ["O", 0.2702, 0.7805, 0.8161], ["Y", 0.3676, 0.0974, 0.6852], ["Y", 0.9178, 0.7953, 0.9112], ["O", 0.2512, 0.5555, 0.9548]]}, "definitions": "The barrier for holes is the channel's valence edge less the insulator's, and that for electrons is the insulator's conduction edge less the channel's. By our own rule, the glass's valence edge passes over one filled level for every 20 anions, which in oxides usually puts it 0.2 to 0.7 eV under the highest, and with nitrogen can put it further. Its conduction edge passes over up to as many empty levels that are spread over fewer than ten atoms.", "run_times": ["r²SCAN and HSE06 on the channel's crystal in our DFT code (8 atoms): 44 s on 16 vCPUs (Intel Xeon).", "melt, quench and vibrations of the glass with PET-MAD, 6 runs (100 atoms): 1,407 to 1,757 s each on 4 vCPUs (AMD EPYC).", "r²SCAN relaxation of the glass in our DFT code, 6 runs (100 atoms): 154 to 314 s each on 16 vCPUs (AMD EPYC).", "levels of the glass in our DFT code, once with HSE06 and twice with dielectric-dependent PBE0, 6 runs (100 atoms): 286 to 358 s each on 16 vCPUs (AMD EPYC, Intel Xeon).", "melt and quench of the insulator on the channel with PET-MAD, 10 runs (229 atoms): 893 to 1,689 s each on 16 vCPUs (AMD EPYC).", "r²SCAN relaxation of the stack in our DFT code, 10 runs (229 atoms): 256 to 777 s each on 16 vCPUs (AMD EPYC, Intel Xeon)."]}